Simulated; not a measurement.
{"formula": "BaPtZnIn2", "space_group": "P4/nmm", "property": "orbital make-up of the electronic states", "method": {"name": "r²SCAN, with Löwdin's projections of the states", "program": "our DFT code", "known_error": "In our tests on 61 crystals, our DFT code and VASP agreed within 0.05 eV on a centre and 1 point on a share nine times in ten, but another choice of orbitals often changes a share by 10 to 60% of itself, and typically moves a centre by 0.1 eV, or by 0.3 for an early metal's d and 0.7 for a metal's p."}, "notes": ["Our DFT code projects the states on free atoms' orbitals, made orthogonal by Löwdin's method, and our own script averages over energy, so counts and shares are approximate.", "A shell's centre is the mean energy of the middle 80% of its filled states, over all its element's atoms, and its marks are the means around their 10% and 90% points. Its count includes its share of the bonds, so a formally empty shell has one too.", "In our tests against measurement (in arXiv:1505.05245 and arXiv:2007.11150), r²SCAN put the d states of Zn and Cd 1.6 to 3.2 eV too high.", "Energies are from the Fermi level, and states are counted down to −12 eV, or −17 for Ba 5p, Zn 3d, In 5s and In 5p. A shell may have gaps between its marks, so its centre is a mean and needn't be a level. Weight in a distant band can pull a mark far out, and the centre too.", "Densities of states are of both spins, and are converged to about 5%, except beside narrow peaks and in dips. Those at the Fermi level are averaged over about 0.1 eV, so beside a steep edge they take in its tail.", "The rest of the states lies in shells that aren't named, such as most elements' outer s, or in no orbital, as between the atoms. Most metals' empty p shells aren't projected on, so their neighbours' counts and shares take in part of that weight.", "The empty d shell of Ba is projected on for the shares, and not for the counts.", "The d shell of Ba is wide enough to take in part of the neighbours' states, so its weight at the Fermi level can be too high.", "These states are calculated without spin–orbit coupling, which would split Ba 5p, In 5p and Pt 5d."], "values": {"filled_shells": {"Ba 5p": {"electrons_per_atom": 6.0, "centre_eV": -13.55, "lower_mark_eV": -13.7, "upper_mark_eV": -13.0}, "Pt 5d": {"electrons_per_atom": 9.2, "centre_eV": -3.0, "lower_mark_eV": -4.1, "upper_mark_eV": -2.0}, "Zn 3d": {"electrons_per_atom": 10.0, "centre_eV": -7.32, "lower_mark_eV": -7.6, "upper_mark_eV": -7.2}, "In 5s": {"electrons_per_atom": 1.4, "centre_eV": -5.49, "lower_mark_eV": -7.9, "upper_mark_eV": -1.5}, "In 5p": {"electrons_per_atom": 2.5, "centre_eV": -2.47, "lower_mark_eV": -6.8, "upper_mark_eV": -0.3}}, "states_at_the_fermi_level_per_eV_per_atom": 0.6, "mean_states_per_eV_per_atom_in_ranges_from_the_fermi_level": {"−1.5 to 0 eV": 0.48, "−0.3 to 0 eV": 0.58, "0 to 0.3 eV": 0.56, "0 to 1.5 eV": 0.42}, "shares_at_the_fermi_level_percent": {"In 5p": 52, "Ba 5d": 25, "Pt 5d": 9, "In 5s": 4, "the rest": 10}, "states_at_the_fermi_level_per_eV_per_atom_of_its_element": {"Ba 5d": 0.74, "Pt 5d": 0.28, "Zn 3d": 0.011, "In 5s": 0.055, "In 5p": 0.77}}, "structure": {"origin_choice": 2, "cell": {"a": 4.736, "c": 11.169}, "sites": [["Ba", "2c", 0.25, 0.25, 0.2478], ["Pt", "2c", 0.25, 0.25, 0.6249], ["Zn", "2a", 0.75, 0.25, 0], ["In", "2b", 0.75, 0.25, 0.5], ["In", "2c", 0.25, 0.25, 0.8682]], "relaxed_in": "r²SCAN", "starting_structure": "a calculated one from the Open Quantum Materials Database"}, "ground_state": {"method": "r²SCAN", "program": "our DFT code", "energy_above_hull_meV_per_atom": 55, "magnetic_order": "none"}, "notes_on_the_results": {"notes": ["Within 1.5 eV of the Fermi level the density of states, per eV and atom and averaged over about 0.1 eV, is highest (0.62) at +0.05 eV. It stays above half of that from −1.93 to +1.43 eV, which reaches beyond those 1.5 eV. Within 1.5 eV of the Fermi level it is lowest (0.29) at the upper end of that range."]}, "run_times": {"this_property": ["Our DFT code, r²SCAN single point with density of states, 2 runs (10 atoms, 256 k-points, 1,176-point k-mesh for the density of states): 20 to 23 s each on 16 vCPUs (AMD EPYC).", "Of these, the runs added for the analysis of the shells (methods run: r²SCAN) used 6.1 vCPU-minutes.", "Of these, the runs added for the analysis of the Fermi level (methods run: r²SCAN) used 5.3 vCPU-minutes.", "A calculation may also rest on runs that weren't added for it."]}}